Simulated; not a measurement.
{"formula": "Cs3KI4", "space_group": "Cmmm", "property": "refractive index and optical absorption", "method": {"name": "r²SCAN+rVV10 by independent particles, moved to HSE06's gap, without excitons, local fields, phonons or spin–orbit coupling", "program": "dft", "known_error": "In our tests on 54 crystals with direct gaps over 1.2 eV, it missed the refractive index measured below the gap by 3% on average, while Abbe numbers were about a quarter too high, and absorption near the edge was often only half the measured."}, "notes": ["The onsets rest on HSE06's gap, which is too narrow in such halides, and leave out excitons, which lower a real edge and so take back part of that error. In our tests on five, that gap lay from 1.5 eV under the measured edge of absorption to 0.3 above it.", "The remaining notes are on the crystal's structure and ground state.", "The gap of a halide in r²SCAN+rVV10 is typically 25 to 35% too narrow, by our tests.", "With spin–orbit coupling a gap in r²SCAN+rVV10 is usually too narrow, so it needn't be nearer the real one than the gap without."], "caution": "Some of these results are doubtful; see the notes after them.", "structure": {"cell": {"a": 10.665, "b": 15.038, "c": 5.305}, "sites": [["Cs", "2a", 0, 0, 0], ["Cs", "4f", 0.25, 0.25, 0.5], ["K", "2b", 0.5, 0, 0], ["I", "4h", 0.2672, 0, 0.5], ["I", "4i", 0, 0.2596, 0]], "relaxed_in": "r²SCAN+rVV10", "starting_structure": "a calculated one from the Alexandria database"}, "values": {"refractive_index_at_long_wavelengths": 1.7, "electronic_permittivity": 2.9, "refractive_index_at_589_nm": 1.74, "birefringence_at_long_wavelengths": 0.002, "birefringence_at_589_nm": 0.002, "abbe_number": 27, "onset_of_direct_absorption_at_1_per_μm_eV": 4.93, "onset_above_band_gap_eV": 0.02, "onset_of_direct_absorption_at_10_per_μm_eV": 5.45, "direct_absorption_at_589_nm_per_μm": 0, "efficiency_of_an_ideal_solar_cell_0.5_μm_thick_by_direct_absorption_percent": 0.0}, "ground_state": {"method": "r²SCAN+rVV10", "program": "dft", "energy_above_hull_meV_per_atom": 43, "magnetic_order": "none"}, "notes_on_the_results": {"notes": ["Every transition is moved up by 0.53 eV, which makes the least direct gap 4.91 eV, as in HSE06. That is also its band gap.", "The transition across r²SCAN+rVV10's least direct gap, at Γ, is allowed: its Kane energy 2|p|²/m is 6.36 eV, as a mean over polarisations (6.4 along a, 6.7 along b and 6.0 along c). That is summed over the 3 transitions within about 0.03 eV of the lowest.", "Up to 12 eV, the mean ε₂, smoothed by 0.1 eV, has peaks of 4.2 at 7.0 eV, 5.2 at 8.5 eV and 1.2 at 11.2 eV.", "Spin–orbit coupling, which is left out, narrows the least direct gap by 0.34 eV, and may move the onsets by as much."]}, "run_times": {"this_property": ["HSE06 single point with band energies (8 atoms, 12 k-points, bands at 4 k-points): 20 s on 16 vCPUs (Intel Xeon).", "r²SCAN+rVV10 single point with independent-particle optics (8 atoms, 54 k-points, 121 bands, k·p interpolation between the k-points): 87 s on 4 vCPUs (Intel Xeon).", "r²SCAN+rVV10 single point with independent-particle optics (8 atoms, 54 k-points, 1 k-point for the optics, 30 empty bands): 33 s on 4 vCPUs (Intel Xeon).", "Together these used 13 vCPU-minutes."]}}